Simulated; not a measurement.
{"fragment": "AlClI3", "formula": "AlClI3", "face": "Al₃Sc(111)", "about": "Part of a network of reactions for the thermal atomic layer deposition of Al3Sc on itself. The slab was cut from the crystal at rev-vdW-DF2's lattice (a = 4.094 Å), and is 7.3 Å thick, with its lowest 50% of atoms held and Al and Sc outermost. In rev-vdW-DF2 it had the lowest surface energy of 9 endings of 5 low-index faces that aren't polar, each in its smallest cell, at chemical potentials midway between those of the film's equilibria with its two neighbouring solids. In rev-vdW-DF2's tests of this slab with Cl, CO and an adatom, a finer k-mesh than the energies' moved an energy of adsorption by up to 0.03 eV (2.3%), a wider cell (where the site was the same) by 0.04 eV (2.8%), and more held layers by 0.11 eV (7.6%), where the percentages are of those energies' mean size.", "method": "Plane-wave PAW DFT. rev-vdW-DF2 made the structures and vibrations, from starts that learned potentials proposed, and r²SCAN+rVV10, optB88-vdW and RPBE are single points on those structures. optB88-vdW is close kin to rev-vdW-DF2, so their agreement shows little, and RPBE has no dispersion, so it binds large fragments too weakly. A star marks what is adsorbed. Each fragment is alone in its cell on a clean face, where a film that grows is crowded and rough. Energies are electronic, with no zero-point energy unless they say so. The slab is Al48Sc16, with its lowest 32 atoms held, in a cell of 1.16 nm² by 27.5 Å, with a dipole correction. Its k-mesh is 2×2 shifted for structures and 3×3 shifted for energies, which are extrapolated from a Gaussian smearing of 0.2 eV. Each energy had a search for lower electronic states. rev-vdW-DF2's also tested for a magnet, and the other methods have spin only where it found one. Free molecules and solids were relaxed in rev-vdW-DF2 too, in cells and meshes of their own, and each method has one cutoff for them and the slab. Atoms count as bonded within 1.22 times the sum of their covalent radii plus 0.1 Å, and hollows of different stacking aren't told apart. Wavenumbers are with the slab held still, so by the reduced mass the stretch of a bond to one of its atoms is too low, by up to about half where that atom is much the lighter.", "search": "The learned potential PET-MAD relaxed 112 starts, which were made by docking it at random sites. It then tried 96 changes to the lowest. Another learned potential relaxed 144 more starts. DFT relaxed 6 of the proposed structures.", "known_errors": ["Against 9 binding energies of H, O and small molecules on Ru, Rh and Ir, derived from measurements, the mean absolute error was 0.33 eV (29% of the mean size) in rev-vdW-DF2, 0.49 (43%) in r²SCAN+rVV10, 0.33 (29%) in optB88-vdW and 0.29 (25%) in RPBE. In rev-vdW-DF2, all of them were too strong. RPBE's error is mostly that of NH₃ and two alkanes, which it binds too weakly or not at all. In rev-vdW-DF2, 7 differences between them of over 0.2 eV (0.61 on average) were 25% off, and 100% had the right sign. So rev-vdW-DF2 missed our pass mark (0.2 eV and 25%, with differences under 50% off and 85% right in sign). Trends between faces are barely tested. No measured case had a halogen, a precursor or a large ligand, or was on Mo or a compound.", "In all 26 whole reactions that were checked against tabulated enthalpies (of metal halides, carbonyls and RuO₄), all four methods put the way from the gaseous precursor to the film too far uphill, by a mean 1.6 to 1.9 eV a molecule (47% to 57% of the mean size). Their spread doesn't show this error, and how it's shared among the steps is unknown.", "A random 75 early fragments were searched again, about three times as hard and from another seed. In rev-vdW-DF2 that found a state over 0.1 eV lower (3% of a mean formation energy) in 6 of them, by at most 0.8 eV. The larger ones among them had had about 50 to 65 starts on PET-MAD, where later ones have 112."], "first_starts_that_became_something_else_on_PET-MAD": {"AlClI2* + I*": 68, "AlI3* + Cl*": 14, "AlClI* + 2 I*": 9, "AlI2* + Cl* + I*": 3}, "formation_energy_eV": {"reaction": "Al(solid) + HCl(g) + 3 HI(g) → AlClI3* + 2 H2(g)", "rev-vdW-DF2": -6.22, "r²SCAN+rVV10": -6.42, "optB88-vdW": -6.62, "RPBE": -4.71, "range": "1.91 eV, 32% of their mean size (0.40 eV without RPBE)", "signs": "agree"}, "in_rev-vdW-DF2": {"bonded": "I to 1 Sc (×3)", "bonds_to_the_slab_Å": {"I3–Sc(s)": [3.09], "I4–Sc(s)": [3.09], "I5–Sc(s)": [3.09]}, "own_bonds_Å": {"Al1–Cl2": 2.11, "Al1–I3": 2.62, "Al1–I4": 2.62, "Al1–I5": 2.62}, "bader_charge_e": -0.72, "bader_charges_e": {"Al1": 2.13, "Cl2": -0.79, "I3": -0.69, "I4": -0.69, "I5": -0.69}, "work_function_eV": {"clean": 4.43, "with_it": 4.98}, "d_band_centre_of_the_bonded_atoms_when_clean_eV": 1.95, "largest_move_of_a_slab_atom_Å": 0.19, "wavenumbers_cm-1": "16 16 18 45 45 53 53 62 90 103 103 157 285 288 510", "structure_Å": "Al1 0.00 0.00 3.66; Cl2 0.01 0.00 5.77; I3 2.17 -1.25 2.90; I4 0.02 2.51 2.91; I5 -2.16 -1.27 2.91; Sc(s) 2.88 -1.67 -0.08; Sc(s) 0.02 3.30 -0.08; Sc(s) -2.85 -1.67 -0.07"}, "doubts": ["Some of these results are doubtful; see the notes after them."], "notes_on_the_results": {"doubts": ["In DFT 5 of its 6 starts didn't stay whole, and the lowest of those became AlClI2* + I*, so this minimum may be a high and short-lived one, whose energy is no guide to how strongly the face binds it."]}, "run_times": ["a search for a fragment's poses with the learned potential PET-MAD (69 atoms): 631 s on 16 vCPUs (AMD EPYC).", "relaxations with a learned potential, and not DFT (69 atoms): 18 s on one shared H100.", "rev-vdW-DF2 relaxation of a slab, 7 runs (64 to 69 atoms): 17 to 260 s each on 16 vCPUs (AMD EPYC).", "rev-vdW-DF2 single point on a slab, with a search for lower electronic states, 3 runs (64 to 69 atoms): 16 to 191 s each on 16 vCPUs (AMD EPYC).", "r²SCAN+rVV10 single point on a slab, with a search for lower electronic states, 2 runs (64 to 69 atoms): 87 to 133 s each on 16 vCPUs (AMD EPYC).", "optB88-vdW single point on a slab, with a search for lower electronic states, 2 runs (64 to 69 atoms): 23 to 47 s each on 16 vCPUs (AMD EPYC).", "RPBE single point on a slab, with a search for lower electronic states, 2 runs (64 to 69 atoms): 19 to 31 s each on 16 vCPUs (AMD EPYC).", "rev-vdW-DF2 force constants of an adsorbate by finite differences in the DFT code (69 atoms): 502 s on 16 vCPUs (AMD EPYC)."]}